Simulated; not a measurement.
{"formula": "DyAsTe", "space_group": "Pnma", "property": "surface energy and band edges", "of": {"face": "(0 0 1)", "termination": "Dy, with Te at 0.09 Å beneath it as cut"}, "method": {"name": "r²SCAN on a slab, with HSE06 for the band edges that are marked so", "program": "our DFT code", "known_error": "In our tests on ten faces, ionisation energies were on average 0.4 eV off in HSE06 and 0.8 in r²SCAN, and up to 1.1 and 1.7 too low (MgO), and seven faces' affinities 0.3 and 0.4 eV off on average, and up to 0.9 and 1.2; the surface energy is untested."}, "notes": ["The band edges are the crystal's own, and leave out the face's states in the gap.", "The cut breaks 13.1 Dy–Te (3.11 Å) and 6.6 Dy–As (3.17 Å) bonds per nm², for the two new faces together.", "The band edges leave out the 4f levels of Dy, which may really lie in the gap and set the ionisation energy or the affinity.", "The slab is bare and stoichiometric. A learned potential (PET-OMat) chose its cut and starting positions, from which r²SCAN relaxed it, with its middle held. A reconstruction may have been missed.", "The values leave out spin–orbit coupling.", "The remaining notes are on the crystal's structure and ground state.", "Dy is calculated as trivalent, with its 4f electrons held in the core, so their moment and levels are left out. Its PAW file is pslibrary's, regenerated with an added f projector that was set by agreement with VASP.", "The ground state's values with spin–orbit coupling are our DFT code's without it, plus the changes that VASP finds in r²SCAN, since our DFT code can't add it with our PAW files that hold 4f electrons in the core."], "caution": "The crystal's structure or ground state is in some doubt; see the notes after the results.", "structure": {"cell": {"a": 7.534, "b": 4.049, "c": 9.917}, "sites": [["Dy", "4c", 0.2314, 0.25, 0.1583], ["As", "4c", 0.0958, 0.25, 0.4607], ["Te", "4c", 0.0846, 0.25, 0.8511]], "relaxed_in": "r²SCAN", "starting_structure": "a measured one from the Crystallography Open Database", "slab": {"atoms": 36, "thickness_A": 29.8, "surface_cell": {"a": 4.05, "b": 7.53, "gamma": 90.0}}}, "values": {"surface_energy_J_per_m2": 0.87, "ionisation_energy_eV": 4.44, "electron_affinity_eV": 4.1, "ionisation_energy_hse06_eV": 4.53, "electron_affinity_hse06_eV": 4.0, "gap_at_face_eV": 0.2, "empty_surface_states_below_conduction_bottom_eV": 0.13, "tensile_surface_stress_averaged_over_directions_N_per_m": 0.1, "outer_atoms_move_out_from_slab_middle_A": {"Dy": -0.4}}, "ground_state": {"method": "r²SCAN", "program": "our DFT code", "energy_above_hull_meV_per_atom": 0, "magnetic_order_without_4f_moments": "none"}, "notes_on_the_results": {"notes": ["The remaining notes are on the crystal's structure and ground state.", "The ground state's band edges weren't searched for again with spin–orbit coupling, so its gap with that may be too wide.", "Without spin–orbit coupling, a narrow gap in r²SCAN of a compound of Sb, Te, Hg or Tl can be too wide as well as too narrow."]}, "run_times": {"this_property": ["The learned potential PET-OMat, first guess at the structure, which DFT may not use (12 atoms): 8 s on 4 vCPUs (Intel Xeon).", "The learned potential PET-OMat, screening and relaxations of candidate slabs, 3 runs (at most 128 atoms): from 46 s (1 face) to 3.9 min (14 faces) on 16 vCPUs (AMD EPYC), summing to 7.2 min.", "Our DFT code, r²SCAN relaxation in a fixed cell, 7 runs (cell with vacuum): from 21 s (24 atoms, 12 k-points, 5 steps) to 21 min (120 atoms, 10 k-points, 12 steps) on 16 vCPUs (AMD EPYC), summing to 33 min.", "Our DFT code, r²SCAN single point, 13 runs: from 14 s (24 atoms, 21 k-points, cell with vacuum) to 20 min (120 atoms, 21 k-points, cell with vacuum) on 16 vCPUs (AMD EPYC), summing to 55 min.", "Our DFT code, r²SCAN single point, 6 runs: from 17 s (12 atoms, 126 k-points) to 68 s (24 atoms, 28 k-points, cell with vacuum) on 4 vCPUs (AMD EPYC), summing to 2.9 min.", "Our DFT code, r²SCAN single point with band energies, 2 runs (36 atoms, cell with vacuum): 47 s (21 k-points, bands at 21 k-points) and 70 s (28 k-points, bands at 26 k-points) on 16 vCPUs (AMD EPYC).", "Our DFT code, r²SCAN single point with band energies (12 atoms, 72 k-points, bands at 1 k-point): 12 s on 4 vCPUs (AMD EPYC).", "Our DFT code, HSE06 single point with band energies (12 atoms, 72 k-points, bands at 4 k-points): 6.0 min on 16 vCPUs (AMD EPYC).", "Our DFT code, HSE06 single point, 2 runs (24 atoms, cell with vacuum): 9.4 min (12 k-points) and 11 min (8 k-points) on 16 vCPUs (AMD EPYC).", "Our DFT code, HSE06 single point (72 atoms, 6 k-points, cell with vacuum): 2.9 h on 32 vCPUs (Intel Xeon).", "Together these used 125 vCPU-hours.", "These runs were for 5 cuts of its faces together."]}}